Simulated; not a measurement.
{"material": "amorphous Sn₇₉Si₂₁ oxide", "nominal_atomic_percent": {"O": 66.67, "Si": 7.0, "Sn": 26.33}, "how_its_cells_were_made": "The learned potential PET-MAD-S 1.6 cooled 6 melts of about 100 atoms (starting temperature 3300 to 3800 K) at 73 to 83 K/ps, with its pressure corrected to DFT's, to 45% of their starting temperature, and then to 300 K in a few ps. VASP, in r²SCAN+rVV10 without spin, then relaxed each glass's atoms and volume at 0 K. Springs kept the hot anions from pairing. So fast a quench leaves more disorder than a real glass has, and the composition may really crystallise or unmix.", "cell": "Number 4 of 6. One cell's values scatter about the glass's.", "atoms_in_the_cell": {"O": 68, "Si": 7, "Sn": 27}, "structure": {"method": "A learned potential's quench, last relaxed in r²SCAN+rVV10 by our DFT code.", "cubic_cell_side_angstrom": 10.864, "positions_angstrom": {"O": [[2.33, 7.28, 0.76], [0.03, 9.22, 10.17], [7.63, 3.85, 3.51], [6.71, 6.14, 0.91], [7.23, 4.05, 6.08], [5.8, 7.82, 6.44], [1.75, 3.18, 8.97], [2.76, 5.56, 9.58], [5.42, 6.28, 9.28], [8.92, 7.01, 9.66], [9.63, 9.82, 2.51], [8.27, 7.44, 2.53], [4.57, 3.83, 4.15], [5.28, 2.21, 6.39], [7.22, 10.38, 6.85], [4.39, 10.29, 6.65], [7.94, 7.88, 4.84], [6.89, 9.79, 2.6], [1.39, 3.89, 3.83], [2.14, 5.6, 6.73], [8.17, 9.02, 0.47], [3.17, 2.12, 0.59], [9.14, 4.82, 1.45], [6.84, 3.0, 0.51], [4.4, 10.54, 1.42], [0.66, 7.33, 3.27], [8.8, 0.21, 9.23], [1.35, 4.64, 0.83], [4.4, 4.71, 1.08], [4.11, 8.19, 8.47], [2.29, 2.52, 6.12], [7.85, 1.45, 5.22], [0.75, 7.67, 6.01], [10.42, 5.44, 6.92], [5.87, 0.35, 9.81], [4.51, 4.87, 6.84], [0.04, 0.8, 6.95], [1.06, 1.09, 3.62], [6.16, 1.71, 3.04], [3.58, 0.74, 4.03], [10.36, 2.94, 2.56], [1.61, 10.03, 8.07], [9.55, 3.09, 8.02], [2.56, 10.07, 10.56], [3.43, 7.88, 5.88], [5.22, 9.27, 4.41], [7.34, 4.55, 9.01], [9.29, 2.5, 10.83], [7.01, 2.04, 8.26], [6.91, 8.53, 8.83], [1.77, 9.92, 5.2], [3.75, 1.12, 8.55], [4.65, 7.52, 2.47], [0.82, 0.97, 9.62], [2.98, 5.95, 4.06], [4.81, 3.62, 9.46], [1.0, 7.14, 8.53], [8.01, 6.38, 6.87], [10.34, 2.78, 5.17], [5.16, 8.54, 10.83], [9.86, 9.62, 5.11], [6.19, 6.07, 4.01], [9.76, 5.87, 4.1], [9.51, 8.77, 7.63], [2.49, 9.43, 2.95], [8.06, 0.79, 1.27], [10.59, 6.81, 1.05], [10.48, 4.93, 9.7]], "Si": [[2.19, 10.82, 3.91], [4.7, 8.88, 5.97], [0.38, 2.55, 3.9], [1.16, 10.22, 9.67], [5.48, 7.94, 9.39], [0.77, 6.44, 7.09], [8.28, 10.1, 1.71]], "Sn": [[7.61, 1.46, 10.15], [4.57, 5.48, 2.91], [0.24, 9.63, 6.6], [5.21, 0.06, 3.18], [4.03, 0.66, 10.52], [7.64, 8.45, 6.8], [2.99, 3.86, 10.61], [8.6, 6.66, 0.75], [0.07, 5.17, 2.46], [6.03, 4.76, 10.62], [3.53, 8.7, 1.12], [5.7, 0.55, 7.6], [9.75, 8.22, 3.73], [9.03, 5.39, 8.33], [8.95, 9.14, 9.53], [1.03, 6.39, 10.42], [1.93, 1.46, 7.74], [5.95, 3.72, 7.68], [9.23, 1.84, 6.5], [8.43, 2.98, 1.86], [3.7, 6.33, 7.95], [2.16, 7.87, 4.4], [6.38, 2.73, 4.71], [2.94, 4.22, 5.35], [10.75, 2.92, 9.64], [7.99, 5.55, 4.93], [6.47, 7.95, 3.35]]}}, "density": {"method": "The volume that VASP's r²SCAN+rVV10 gave after the learned potential's quench.", "known_error": "It was 4% from the measured density (root mean square) in 45 oxide glasses and dense films.", "g_per_cm3": 5.81}, "thermal_conductivity": {"method": "Calculated by the harmonic theory of Allen and Feldman, in r²SCAN+rVV10 without spin, by our plane-wave PAW DFT code. That relaxed the cell's atoms again at its volume, to 0.003 eV/Å, and found its force constants by perturbation theory, at 500 eV and Γ. They were interpolated to 4×4×4 wavevectors, with the long-ranged forces of the Born charges. A mode's diffusivity sums its couplings to the others by the heat flux, and we gave that sum's delta function a Gaussian's standard deviation of 1.2 meV, which is four spacings of the lower half of the modes. The modes have Bose–Einstein statistics, and the structure is frozen at every temperature. Anharmonicity, the long free paths of sound waves, any electrons' heat and a film's interfaces are left out.", "known_error": "It usually reads low, and it failed its check on films. For about 55 bulk oxide glasses at room temperature, it gave a median 0.8 of the measured value, and 0.65 to 1.1 for eight in ten. About a quarter of those were measured as diffusivities, which we multiplied by our own heat capacities. For 19 oxide and nitride films the median was 0.8 too, but that range was 0.5 to 1.6, and it predicted the changes between one laboratory's films no better than assuming none. In–Zn and In–Ga–Zn oxides read 0.45 to 0.75, and no oxide of Hf or Zr could be checked. Other temperatures are nearly unchecked, and the cold values can be much lower still, as Si₃N₄'s was at 100 K.", "at_300_k_w_per_m_k": 0.71, "along_x_y_and_z_at_300_k_w_per_m_k": [0.696, 0.691, 0.743], "by_temperature_w_per_m_k": {"100 K": 0.396, "150 K": 0.525, "200 K": 0.61, "250 K": 0.669, "300 K": 0.71, "400 K": 0.761, "500 K": 0.79, "600 K": 0.808}}, "dielectric_response": {"method": "Perturbation theory in r²SCAN+rVV10 by our DFT code, on a shifted 2×2×2 mesh, with the ions' part from the harmonic modes at Γ. One soft mode can dominate that part in a cell.", "known_error": "These weren't themselves checked against measurements. In 356 oxide cells both constants were a median 2% above those of a method in VASP, whose static constant erred by about 25% against measured oxides. That one was 1.6 to 1.8 times too high for five of nine films with much La or Zr, and only 0.4 to 0.6 of the four highest measured constants, those of Nb₂O₅, SrTa₂O₆, LaLuO₃ and a bismuth borate.", "electronic_dielectric_constant": 3.94, "static_dielectric_constant": 12.8, "mean_born_charges_e": {"O": -1.99, "Si": 3.4, "Sn": 4.12}}, "run_times": ["r²SCAN+rVV10 relaxation, perturbation theory with a field and Allen–Feldman sums in our DFT code (102 atoms): 620 s on 16 vCPUs (AMD EPYC)."]}